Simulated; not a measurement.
{"formula": "Mg2NiZn", "space_group": "Imm2", "property": "electric field gradients and quadrupole couplings", "method": {"name": "r²SCAN", "program": "our DFT code", "known_error": "In our tests on 74 crystals, 83 quadrupole couplings of various elements lay typically 10% from the measured ones, and within 25% four times in five, though small ones can be far off."}, "notes": ["The gradients are for atoms at rest. Vzz is the tensor's principal value of largest size. A coupling is the size of eQVzz/h, for the isotope's tabulated quadrupole moment Q (Stone, IAEA, INDC(NDS)-0833, 2021). A site's number counts its element's sites in the structure's order.", "The gradient at Ni is less sure than the known error says. In our repeats of gradients over 0.3 × 10²¹ V/m² that passed our other checks, our DFT code's and VASP's sizes differed by over a quarter at 17 of 48 sites of Ni and 12 of 44 of Ir, against 4% of all others."], "caution": "Some of these results are doubtful; see the notes after them.", "structure": {"cell": {"a": 3.136, "b": 4.419, "c": 8.98}, "sites": [["Mg", "2a", 0, 0, 0], ["Mg", "2b", 0, 0.5, 0.2148], ["Ni", "2a", 0, 0, 0.4752], ["Zn", "2b", 0, 0.5, 0.7716]], "relaxed_in": "r²SCAN", "starting_structure": "a calculated one from the Alexandria database"}, "values": {"sites": {"Mg1": {"Vzz_1e21_V_per_m2": 1.4, "asymmetry": 0.67, "isotope": "25Mg", "quadrupole_coupling_size_MHz": 6.75, "highest_NQR_line_MHz": 1.89}, "Mg2": {"Vzz_1e21_V_per_m2": 0.4, "asymmetry": 0.54, "isotope": "25Mg", "quadrupole_coupling_size_MHz": 1.9, "highest_NQR_line_MHz": 0.542}, "Ni": {"Vzz_1e21_V_per_m2": -1.44, "asymmetry": 0.15, "isotope": "61Ni", "quadrupole_coupling_size_MHz": 5.63, "highest_NQR_line_MHz": 2.82}, "Zn": {"Vzz_1e21_V_per_m2": 2.63, "asymmetry": 0.17, "Vzz_axis": "along b", "isotope": "67Zn", "quadrupole_coupling_size_MHz": 7.77, "highest_NQR_line_MHz": 2.32}}}, "ground_state": {"method": "r²SCAN", "program": "our DFT code", "energy_above_hull_meV_per_atom": 76, "magnetic_order": "none"}, "notes_on_the_results": {"notes": ["At Mg1, Mg2 and Ni, a coarser mesh of k-points may change the gradient by up to a quarter, or by 0.04 × 10²¹ V/m² where it is small.", "The remaining notes are on the crystal's structure and ground state.", "The crystal's relaxation began in space group Cm with 4 atoms in the primitive cell, and ended within 0.03 Å of the higher symmetry of space group Imm2."]}, "run_times": {"this_property": ["Our DFT code, r²SCAN single point with electric field gradients, 2 runs (4 atoms): 20 s (6,561 k-points) and 82 s (16,464 k-points) on 16 vCPUs (AMD EPYC)."]}}